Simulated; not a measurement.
{"formula": "ZrWB2", "space_group": "Amm2", "property": "electric field gradients and quadrupole couplings", "method": {"name": "r²SCAN", "program": "dft", "known_error": "In our tests on 74 crystals, 83 quadrupole couplings of various elements lay typically 10% from the measured ones, and within 25% four times in five, though small ones can be far off."}, "notes": ["The gradients are for atoms at rest. Vzz is the tensor's principal value of largest size. A coupling is the size of eQVzz/h, for the isotope's tabulated quadrupole moment Q (Stone, IAEA, INDC(NDS)-0833, 2021). A site's number counts its element's sites in the structure's order.", "Spin–orbit coupling is left out, which can move the gradients at and beside W. In our tests it moved some heavy elements' by next to nothing, and Bi's in Bi₂Se₃ by over half.", "We haven't compared a gradient at W with measurement, so the known error doesn't cover it."], "caution": "Some of these results are doubtful; see the notes after them.", "structure": {"cell": {"a": 3.169, "b": 3.283, "c": 8.994}, "sites": [["Zr", "2a", 0, 0, 0], ["W", "2b", 0.5, 0, 0.2871], ["B", "2a", 0, 0, 0.7103], ["B", "2b", 0.5, 0, 0.6049]], "relaxed_in": "r²SCAN", "starting_structure": "a guess, made by putting other elements into a known structure and scaling its cell"}, "values": {"sites": {"Zr": {"Vzz_1e21_V_per_m2": -0.53, "asymmetry": 0.76, "isotope": "91Zr", "quadrupole_coupling_size_MHz": 2.24, "highest_NQR_line_MHz": 0.615}, "W": {"Vzz_1e21_V_per_m2": 8.61, "asymmetry": 0.13}, "B1": {"Vzz_1e21_V_per_m2": 0.34, "asymmetry": 0.64, "Vzz_axis": "along a", "isotope": "11B", "quadrupole_coupling_size_MHz": 0.331, "highest_NQR_line_MHz": 0.177}, "B2": {"Vzz_1e21_V_per_m2": -0.41, "asymmetry": 0.63, "Vzz_axis": "along b", "isotope": "11B", "quadrupole_coupling_size_MHz": 0.401, "highest_NQR_line_MHz": 0.213}}}, "ground_state": {"method": "r²SCAN", "program": "dft", "energy_above_hull_meV_per_atom": 145, "magnetic_order": "none"}, "notes_on_the_results": {"notes": ["By Löwdin's projections, B1's p orbital along the axis of Vzz holds 0.82 electrons, and the two across it 0.92 each on average; B2's p orbital along the axis of Vzz holds 0.92 electrons, and the two across it 0.86 each on average. These counts move charge from anions to cations, so they compare only between sites with like neighbours, and to about 0.03 electron. In our tests an imbalance of under 0.2 electron followed the gradient poorly.", "At Zr and W, a coarser mesh of k-points may change the gradient by up to a quarter, or by 0.04 × 10²¹ V/m² where it is small."]}, "run_times": {"this_property": ["r²SCAN single point with electric field gradients, 2 runs (4 atoms): 9 s (8,208 k-points) and 26 s (22,308 k-points) on 16 vCPUs (AMD EPYC).", "r²SCAN single point (4 atoms, 4,500 k-points): 27 s on 4 vCPUs (AMD EPYC).", "Together these used 11 vCPU-minutes."]}}